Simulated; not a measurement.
{"formula": "BaTi(BO3)2", "space_group": "R-3", "property": "band gap under pressure", "method": {"name": "r²SCAN, from cells of slightly less and more volume with the shape and atoms relaxed, at 0 K", "program": "dft", "known_error": "In our tests of r²SCAN on nine mostly stiff crystals without moments, the gap's dE/d ln V was on average 1.0 eV from the measured one and its dE/dP 7 meV per GPa, though a soft crystal's error per GPa can be many times that."}, "notes": ["The remaining notes are on the crystal's structure and ground state.", "The gap in r²SCAN is typically 20 to 30% too narrow, by our tests."], "caution": "Some of these results are doubtful; see the notes after them.", "structure": {"cell": {"a": 5.039, "c": 16.418}, "sites": [["Ba", "3a", 0, 0, 0], ["Ti", "3b", 0, 0, 0.5], ["B", "6c", 0, 0, 0.2339], ["O", "18f", 0.0239, 0.4671, 0.9035]], "relaxed_in": "r²SCAN", "starting_structure": "a measured one from the Crystallography Open Database"}, "values": {"gap_slope_with_pressure_meV_per_GPa": 10.5, "gap_slope_with_log_volume_eV": -0.91, "least_direct_gap_slope_with_log_volume_eV": -0.53, "hydrostatic_bulk_modulus_GPa": 86.4}, "ground_state": {"method": "r²SCAN", "program": "dft", "energy_above_hull_meV_per_atom": 0, "band_gap_eV": 2.91, "magnetic_order": "none"}, "notes_on_the_results": {"notes": ["With 2% less and more volume (steps of 0.02 in ln V), and the shape and atoms relaxed, the pressure changes by +1.80 and −1.66 GPa, which is a bulk modulus of 86.4 GPa. Each 1% of volume changes a by 0.06% and c by 0.89%.", "The r²SCAN gap changes by +20 meV when squeezed and by −16 meV when stretched, so dE/d ln V is −0.91 eV and dE/dP is 10.5 meV per GPa.", "The least direct gap changes by +12 meV when squeezed and by −9 meV when stretched, so its dE/d ln V is −0.53 eV and its dE/dP is 6.2 meV per GPa.", "A slope of under 1 eV in the volume is within the method's error, so even its sign is unsure."]}, "run_times": {"this_property": ["r²SCAN relaxation in a fixed cell, 5 runs (10 atoms, 400 k-points): from 4 s (2 steps) to 12 s (3 steps) on 16 vCPUs, summing to 39 s.", "r²SCAN single point with band energies, 3 runs (10 atoms, 81 k-points, bands at 50 k-points): 6 to 7 s each on 4 vCPUs (AMD EPYC), summing to 20 s.", "Together these used 12 vCPU-minutes."]}}